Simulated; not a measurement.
{"formula": "SrAgF5", "space_group": "C2/c", "property": "Bader charges", "method": {"name": "r²SCAN, with Bader's analysis of the density", "program": "our DFT code", "known_error": "In our tests on over 100 crystals, our DFT code's and VASP's mean charges of an element differed by 0.01 e in the median, and by about 0.3 e at most, in perchlorates, where our DFT code's match a calculation with all the electrons."}, "notes": ["Sites are numbered by element in the order of the structure's list, and are given only where an element's atoms differ by 0.05 e or more.", "A Bader charge is not an oxidation state: in a salt it's usually smaller, and in an alloy it also counts how the atoms share the space.", "Our own script averages the atoms' charges, and gives any maximum of the density on a bond between two like atoms of a non-metal or metalloid to those atoms.", "The remaining notes are on the crystal's structure and ground state.", "r²SCAN can choose the wrong magnetic order, or give one to a crystal that really has none."], "caution": "The crystal's structure or ground state is in some doubt; see the notes after the results.", "values": {"mean_charges_e": {"Ag": 1.62, "Sr": 1.75, "F": -0.67}, "charges_of_unlike_sites_e": {"F1": -0.61, "F2": -0.7, "F3": -0.68}, "mean_basin_volumes_Å3": {"Ag": 12.5, "Sr": 17.2, "F": 17.1}}, "structure": {"cell": {"a": 9.648, "b": 6.857, "c": 8.151, "beta": 115.01}, "sites": [["Ag", "4a", 0, 0, 0], ["Sr", "4e", 0, 0.4555, 0.25], ["F", "4e", 0, 0.0664, 0.25], ["F", "8f", 0.0107, 0.3012, 0.9775], ["F", "8f", 0.2305, 0.0226, 0.6176]], "relaxed_in": "r²SCAN", "starting_structure": "a calculated one from the Alexandria database"}, "ground_state": {"method": "r²SCAN", "program": "our DFT code", "energy_above_hull_meV_per_atom": 72, "magnetic_order": "antiferromagnetic"}, "notes_on_the_results": {"notes": ["The basins leave out 6% of the cell, where the density is under 0.001 electrons per bohr³.", "The remaining notes are on the crystal's structure and ground state.", "Against the structure on which the magnetic orders were first compared, the lowest one's relaxation strains the crystal by up to 1.3% and shifts atoms by up to 0.04 Å.", "Without a U, the gap in r²SCAN of a compound with moments on an open d shell can be several times too narrow."]}, "run_times": {"this_property": ["Our DFT code, r²SCAN single point with Bader charges (28 atoms, 96 k-points, spin-polarised): 84 s on 16 vCPUs (AMD EPYC)."]}}